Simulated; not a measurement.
{"formula": "InBrF2", "space_group": "C2/m", "property": "orbital make-up of the electronic states", "method": {"name": "r²SCAN+rVV10, with Löwdin's projections of the states", "program": "our DFT code", "known_error": "In our tests on 61 crystals, our DFT code and VASP agreed within 0.05 eV on a centre and 1 point on a share nine times in ten, but another choice of orbitals often changes a share by 10 to 60% of itself, and typically moves a centre by 0.1 eV, or by 0.3 for an early metal's d and 0.7 for a metal's p."}, "notes": ["Our DFT code projects the states on free atoms' orbitals, made orthogonal by Löwdin's method, and our own script averages over energy, so counts and shares are approximate.", "A shell's centre is the mean energy of the middle 80% of its filled states, over all its element's atoms, and its marks are the means around their 10% and 90% points. Its count includes its share of the bonds, so a formally empty shell has one too.", "What a shell has below the lowest energy that is counted, as in the 2s bands of N, O and F, is left out, so its count can be short.", "Energies are from the valence-band top, and states are counted down to −12 eV, or −17 for In 5s. A shell may have gaps between its marks, so its centre is a mean and needn't be a level. Weight in a distant band can pull a mark far out, and the centre too.", "The shares of the highest filled and the lowest empty state are means over any states that are degenerate with them. Those within 0.3 eV can differ, since a flatter band nearby can outweigh that state.", "The rest of the states lies in shells that aren't named, such as most elements' outer s, or in no orbital, as between the atoms.", "These states are calculated without spin–orbit coupling, which would split Br 4p and In 5p.", "The remaining notes are on the crystal's structure and ground state.", "The gap of a halide in r²SCAN+rVV10 is typically 25 to 35% too narrow, by our tests."], "values": {"filled_shells": {"In 5s": {"electrons_per_atom": 0.6, "centre_eV": -5.24, "lower_mark_eV": -8.9, "upper_mark_eV": -2.6}, "In 5p": {"electrons_per_atom": 0.7, "centre_eV": -3.26, "lower_mark_eV": -4.3, "upper_mark_eV": -1.2}, "Br 4p": {"electrons_per_atom": 5.2, "centre_eV": -1.27, "lower_mark_eV": -3.3, "upper_mark_eV": -0.2}, "F 2p": {"electrons_per_atom": 5.6, "centre_eV": -3.14, "lower_mark_eV": -4.9, "upper_mark_eV": -2.1}}, "shares_within_0.3_eV_of_the_valence_band_top_percent": {"Br 4p": 96, "F 2p": 2, "In 5p": 1, "the rest": 1}, "shares_within_0.3_eV_of_the_conduction_band_bottom_percent": {"In 5s": 62, "Br 4p": 15, "F 2p": 9, "In 5p": 3, "the rest": 12}, "shares_of_the_highest_filled_state_percent": {"Br 4p": 99, "the rest": 1}, "shares_of_the_lowest_empty_state_percent": {"In 5s": 65, "Br 4p": 14, "F 2p": 9, "the rest": 12}}, "structure": {"cell": {"a": 5.504, "b": 11.196, "c": 5.408, "beta": 97.74}, "sites": [["In", "4g", 0, 0.1659, 0], ["Br", "4i", 0.2349, 0, 0.2799], ["F", "8j", 0.2097, 0.2998, 0.2068]], "relaxed_in": "r²SCAN+rVV10", "starting_structure": "a calculated one, made by putting other elements into a structure from the Materials Project or the Crystallography Open Database and relaxing it with the learned potential PET-OMat"}, "ground_state": {"method": "r²SCAN+rVV10", "program": "our DFT code", "energy_above_hull_meV_per_atom": 66, "magnetic_order": "none"}, "run_times": {"this_property": ["Our DFT code, r²SCAN+rVV10 single point with density of states (8 atoms, 5×5×5 k-mesh, 1,584-point k-mesh for the density of states): 25 s on 16 vCPUs (Intel Xeon)."]}}